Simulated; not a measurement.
{"formula": "MgV2O6", "space_group": "Pbcn", "property": "point defect", "of": {"defect": "Ni on Mg's site"}, "method": {"name": "HSE06 supercell at one k-point, with the atoms held where r²SCAN left them after a search in PBEsol, and corrected for its size", "program": "VASP 6.6.1, with our DFT code for the band gap and the permittivities, and pydefect 0.10.1 for the correction", "known_error": "Twelve levels of V to Ni in five semiconductors, none an oxide or halide, lay 0.2 eV too near the valence band on average and up to 0.75."}, "notes": ["Charges from +2 to −2 were calculated, in a supercell of 144 atoms whose images lie 11.1 Å apart. There, at one mean-value k-point, away from Γ, VASP relaxed 23 defect structures with PBEsol, and then, with r²SCAN, the best at each charge that the defect held. A relaxation stops, often at its first step in the second functional, once it is predicted to gain under 4 meV more in the first or 8 meV in the second, and that gain is counted. One that runs out of steps may have up to 50 meV left. The size correction (after Kumagai and Oba) uses a static permittivity of 17 to 29 by axis.", "An electron that might trap itself beside it wasn't sought. Only the nearest neighbours are listed, so longer bonds may be left out.", "The remaining notes are on the crystal's structure and ground state.", "A real form can lie above another if it is made at high pressure or temperature. DFT can also misrank two forms, as r²SCAN puts rutile above anatase, and hcp Co above bcc.", "In our tests on thirteen oxides of pentavalent V, the gap in r²SCAN was from 13% narrower than the measured one to 30% wider, and more often wider."], "caution": "Some of these results are doubtful; see the notes after them.", "values": {"host_band_gap_eV": 3.56, "stable_charges": [2, 1, 0, -1], "further_charges_may_be_stable": true, "transition_levels": [{"charges": "+2/+1", "above_valence_band_eV": 0.17, "below_conduction_band_eV": 3.39}, {"charges": "+1/0", "above_valence_band_eV": 0.39, "below_conduction_band_eV": 3.17}, {"charges": "0/-1", "above_valence_band_eV": 3.23, "below_conduction_band_eV": 0.33}]}, "structure": {"cell": {"a": 13.548, "b": 5.57, "c": 4.8}, "sites": [["Mg", "4c", 0, 0.1825, 0.25], ["V", "8d", 0.1624, 0.3154, 0.7452], ["O", "8d", 0.0837, 0.1219, 0.6022], ["O", "8d", 0.0986, 0.401, 0.0476], ["O", "8d", 0.2464, 0.3617, 0.4021]], "relaxed_in": "r²SCAN", "starting_structure": "a calculated one from the Materials Project"}, "ground_state": {"method": "r²SCAN", "program": "our DFT code", "energy_above_hull_meV_per_atom": 21, "magnetic_order": "none"}, "notes_on_the_results": {"notes": ["VASP then ran HSE06 on five of the defect's structures and on the perfect cell, with the atoms held. Those are the states that were stable in r²SCAN or might become so, and the hybrid hasn't tested any other charge. The valence-band top is the perfect cell's highest level, moved by r²SCAN's step from its k-point to the true top, and the gap of 3.6 eV is HSE06's by our DFT code.", "The study in r²SCAN has these doubts. At a charge of −2, but for the move of the conduction-band bottom to HSE06's, electrons are bound hardly more deeply than in the perfect crystal, if at all, and may lie on the host. So that charge isn't counted. Whether a charge more negative than −1 is stable isn't known, since that turns on an energy that this method can't give. The hybrid ran only on its structures, so a level beside a charge of −2 isn't settled here either.", "As the Fermi level rises through the gap, the defect's charge goes from +2 to +1, then 0, then −1. (+2/+1) lies 0.17 eV above the valence-band top and 3.39 eV below the conduction-band bottom. (+1/0) lies 0.39 eV above the valence-band top and 3.17 eV below the conduction-band bottom. (0/−1) lies 3.23 eV above the valence-band top and 0.33 eV below the conduction-band bottom.", "Counting from the valence-band top, the study from r²SCAN's energies, in the same gap, has (+2/+1) at 0.81 eV; (+1/0) at 0.97 eV; (0/−1) at 3.01 eV; (−1/−2) at 3.51 eV. Not all of that study's levels are settled.", "At a charge of 0, with two unpaired electrons and 85% of the atoms' spin on one Ni, it has 6 O at 1.99 to 2.05 Å, where Mg had 6 O at 2.05 to 2.16 Å. At a charge of −1, with one unpaired electron and 81% of the atoms' spin on one Ni and one V, it has 6 O at 1.98 to 2.06 Å, where Mg had 6 O at 2.05 to 2.16 Å. At a charge of +1, with one unpaired electron and 73% of the atoms' spin on one Ni, it has 6 O at 1.87 to 2.02 Å, where Mg had 6 O at 2.05 to 2.16 Å. At a charge of +2, it has 6 O at 1.88 to 1.95 Å, where Mg had 6 O at 2.05 to 2.16 Å.", "At a charge of −1, HSE06 leaves a force of 2.3 eV/Å, net of any in the perfect cell, on an atom, so that state might gain up to some tenths of an eV by relaxing.", "Where Ni has a partly filled d or f shell, its levels are less sure, since its structures and spins are r²SCAN's, and a hybrid too can misplace such a shell. That near the valence-band top, and at so high a charge, (+2/+1) may not lie in the gap at all, given the error of the correction for the cell's size.", "The charge +1 is stable by only 0.11 eV, which is within this method's error, so it may not be stable at all. In the study in r²SCAN, the last electron at a charge of −1 is bound hardly more deeply, if at all, than one that traps itself in the perfect crystal, which gains 0.48 eV with its self-interaction avoided. So it may belong or pass to the host, and that charge may not be stable. In such a compound of V, HSE06's gap may be too wide as well as too narrow, and the levels' depths err with it.", "The remaining notes are on the crystal's structure and ground state.", "The crystal lies 21 meV per atom above another structure of this formula, one built by analogy with a form of NiV₂O₆, in space group C2/c.", "Another structure of this formula, a measured one (COD 1522587) in space group C2/m, lies 8 meV per atom below the crystal."]}, "run_times": {"this_property": ["Our DFT code, r²SCAN single point (36 atoms, 24 k-points): 20 s on 4 vCPUs (AMD EPYC).", "Our DFT code, HSE06 single point with band energies (36 atoms, 24 k-points, bands at 2 k-points): 2.7 min on 16 vCPUs (AMD EPYC).", "Our DFT code, r²SCAN single point with band energies (36 atoms, 64 k-points, bands at 4 k-points): 12 s on 16 vCPUs (AMD EPYC).", "Our DFT code, r²SCAN DFPT Γ-point phonons, permittivity and Born charges with their ground state (36 atoms, 40 k-points, further k-points of its own for the field's response): 2.1 min on 16 vCPUs (AMD EPYC).", "pydefect, finite-size charge corrections, 31 runs: 2 to 4 s each on 4 vCPUs, summing to 86 s.", "Its runs, timed or not, include those on the perfect crystal, and the semilocal search for the defect's structures."]}}